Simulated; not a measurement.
{"formula": "Sc6MoO12", "space_group": "R-3", "property": "point defect", "of": {"defect": "Mo vacancy"}, "method": {"name": "r²SCAN supercell at one k-point, searched from several starting structures in PBEsol, corrected for its size, and set against HSE06's band edges", "program": "VASP 6.6.1, with our DFT code for the band edges and the permittivity, and pydefect 0.10.1 for the correction"}, "notes": ["Charges from +4 to −6 were calculated, in a supercell of 114 atoms whose images lie 11.0 Å apart. There, at one mean-value k-point, away from Γ, VASP relaxed 77 defect structures with PBEsol, and then, with r²SCAN, the best at each charge that the defect held. A relaxation stops, often at its first step in the second functional, once it is predicted to gain under 4 meV more in the first or 8 meV in the second, and that gain is counted. One that runs out of steps may have up to 50 meV left. The size correction (after Kumagai and Oba) uses a static permittivity of 26 to 48 by axis.", "Only the nearest neighbours are listed, so longer bonds may be left out.", "The remaining notes are on the crystal's structure and ground state.", "The gap in r²SCAN is typically 20 to 30% too narrow, by our tests."], "caution": "Some of these results are doubtful; see the notes after them.", "values": {"stable_charges": null, "transition_levels": null, "formation_energy_with_fermi_level_at_valence_band_top_eV": null, "formation_energy_with_fermi_level_in_mid_gap_eV": null}, "structure": {"cell": {"a": 9.228, "c": 8.729}, "sites": [["Sc", "18f", 0.0336, 0.2504, 0.6391], ["Mo", "3a", 0, 0, 0], ["O", "18f", 0.0251, 0.185, 0.8798], ["O", "18f", 0.0245, 0.217, 0.3946]], "relaxed_in": "r²SCAN", "starting_structure": "a calculated one from the Alexandria database"}, "ground_state": {"method": "r²SCAN", "program": "our DFT code", "energy_above_hull_meV_per_atom": 9, "magnetic_order": "none"}, "notes_on_the_results": {"notes": ["The band edges are HSE06's, by our DFT code, 3.8 eV apart. Aligned by the mean electrostatic potential, HSE06's valence-band top lies 0.66 eV below r²SCAN's, and its conduction-band bottom 0.33 eV above r²SCAN's, whose gap is 2.81 eV with the supercell's settings. Unless it is said below, a deep level stays put while those edges move, so its depth changes by that edge's shift.", "The defect's levels aren't settled, since at a charge of −1 and −4 a run didn't finish or didn't settle.", "The study goes on without counting those runs of the defect, so none of the numbers below is settled. As the Fermi level rises through the gap, the defect's charge goes from +4 to +3, then +1, then −1, then −2, then −3, then −6. (+4/+3) lies 1.17 eV above the valence-band top and 2.63 eV below the conduction-band bottom. (+3/+1) lies 1.65 eV above the valence-band top and 2.15 eV below the conduction-band bottom. It takes more than one electron at once (negative U), and there the charge +2 lies 0.20 eV higher. (+1/−1) lies 1.66 eV above the valence-band top and 2.14 eV below the conduction-band bottom. It takes more than one electron at once, but there the charge 0 lies 0.08 eV higher, so near that a negative U isn't shown. (−1/−2) lies 1.92 eV above the valence-band top and 1.87 eV below the conduction-band bottom. (−2/−3) lies 2.26 eV above the valence-band top and 1.54 eV below the conduction-band bottom. (−3/−6) lies 2.29 eV above the valence-band top and 1.50 eV below the conduction-band bottom. It takes more than one electron at once (negative U), and there the charge −4 lies 0.35 eV higher and −5 lies 0.33 eV higher with its hole self-trapped (and its self-interaction taken out).", "At a charge of −6, its 6 nearest O (at first 1.92 Å away) move about 0.35 Å outwards. At a charge of −3, with one unpaired electron and 90% of the atoms' spin on two O, its 6 nearest O (at first 1.92 Å away) move by up to 0.5 Å outwards and 0.2 Å inwards, and two O have formed a bond of 1.34 Å. At a charge of −2, one O atom nearby moves 1.7 Å, into the empty site, and then has 2 O at 1.47 Å. At a charge of −1, with one unpaired electron and 82% of the atoms' spin on three O, one O atom nearby moves 1.7 Å, into the empty site, and then has 2 O at 1.37 Å. At a charge of +1, with one unpaired electron and 72% of the atoms' spin on two O, one O atom nearby moves 1.7 Å, into the empty site, and then has 2 O at 1.44 Å, while one other O atom moves 1.5 Å, and 5 atoms have between them formed 3 O–O bonds of 1.36 to 1.45 Å.", "Formation energy, not settled: 8.36 eV with the Fermi level in mid-gap (2.47 eV at the valence-band top and −1.46 eV at the conduction-band bottom), under the conditions of growth that favour the defect most, with a chemical potential, counted from the element at 0 K, of −5.38 eV for Mo, in equilibrium with O₂ gas at 1000 K and 1 bar, solid Sc₂O₃ from the Materials Project and solid Sc₂Mo₃O₁₂ from the Materials Project. Under the conditions that favour it least, it costs 3.77 eV more. Where the energy is below zero, the defect would form until it had moved the Fermi level. These energies put the crystal 9 meV per atom above its competing phases of other formulas, which is within the functional's error, so it is taken as level with them, which narrows the chemical potentials' range or fixes them.", "At a charge of −2 the defect can capture a hole from the valence-band top, which frees 1.92 eV. Its luminescence isn't settled, since its levels aren't, so these numbers are only for information. The atoms then move, by 1.8 amu^½ Å in mass-weighted distance, and give 0.89 eV to phonons, so the emission peaks at 1.03 eV. Of that relaxation, 0.29 eV is the correction for the cell's size, mostly for the ions' polarisation beyond it. The motion and its forces are only those within the cell. By the forces that set off that motion, the phonons' mean energy is 59 meV, and so the Huang–Rhys factor is 15. That makes the band 0.54 eV wide at half its height in the cold, and 0.60 eV at 300 K. The two states' parabolas cross 0.30 eV up, which is the classical barrier to capture without light. Any error in HSE06's gap passes into these energies.", "At a charge of −1, −2 and −4 at least one starting structure didn't settle, or rearranged the whole cell, and is left out. At a charge of −4 or above, the vacancy's holes can bond the anions around it in many ways. So further starting structures brought those anions together, or moved one towards the empty site. The most promising new structures, if any, were also relaxed in r²SCAN, and count where it finds them clearly lower. A still lower one isn't ruled out. At a charge of −6 the correction for the cell's size is 2.9 eV. It takes the charge as a point, and hasn't been tested here at so high a charge, so what rests on that state is less sure than usual."], "on_the_method": {"known_error": "This sort of defect wasn't checked systematically, but donors' levels deeper than 0.1 eV were 0.4 eV from measured ones on average, and anion vacancies' 0.6 eV; formation energies were 0.5 eV off for Schottky and Frenkel pairs, nearly all in halides, and a like calculation of neutral oxygen vacancies was 0.8 eV off."}}, "run_times": {"this_property": ["Our DFT code, r²SCAN single point (19 atoms, 54 k-points): 12 s on 4 vCPUs (Intel Xeon 6975P-C).", "Our DFT code, HSE06 single point with band energies (19 atoms, 54 k-points, bands at 6 k-points): 1.7 min on 16 vCPUs (AMD EPYC).", "Our DFT code, r²SCAN single point with band energies (19 atoms, 100 k-points, bands at 4 k-points): 14 s on 4 vCPUs (Intel Xeon Platinum 8488C).", "Our DFT code, r²SCAN DFPT Γ-point phonons, permittivity and Born charges with their ground state (19 atoms, 81 k-points, further k-points of its own for the field's response): 41 s on 16 vCPUs (AMD EPYC).", "pydefect, finite-size charge corrections, 88 runs: 2 to 8 s each on 4 vCPUs, summing to 4.2 min.", "Its runs, timed or not, include those on the perfect crystal, and any on an element, but not those behind its hull of competing phases."]}}